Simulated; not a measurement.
{"formula": "RaNiOsO6", "space_group": "P312", "property": "Mössbauer parameters", "of": {"nucleus": "189Os"}, "method": {"name": "r²SCAN", "program": "dft", "known_error": "These runs use the DFT code's usual PAW data, as the ground state did."}, "notes": ["The parameters are for atoms at rest. Velocities are for the γ ray of 36.2 keV. They are calculated without the U, on the structure and in the magnetic order that r²SCAN+U gave. The coupling is eQVzz, for the ground level's tabulated quadrupole moment Q of +860 mb (Stone, IAEA, INDC(NDS)-0833, 2021).", "The hyperfine field rests on the calculated magnetic order, leaves out its orbital and dipolar parts, which can be as large, and isn't given as a value. It has hardly been tested at this nucleus, and may be several times off.", "The isomer shift is against a source of ¹⁸⁹Ir, from the density at the nucleus by a straight line that is fitted to the measured shifts of 5 sites. So few sites, none of them in an alloy, make the known error itself unsure, and three of them are complex ions, which we calculated in salts of our own choice. We haven't compared this nucleus's calculated couplings with measured ones.", "Spin–orbit coupling is left out, which can move the gradients at and beside Os. In our tests it moved some heavy elements' by next to nothing, and Bi's in Bi₂Se₃ by over half.", "The gradients are those of the magnetic state, whose order, uneven filling of the orbitals or slight distortion can give a site a gradient or an asymmetry that the structure's symmetry forbids.", "The remaining notes are on the crystal's structure and ground state.", "Nearly all the compounds of Ra from which the hull is built are copies of like elements' compounds, so a missing competing phase is likelier than usual.", "In our tests on oxides of divalent Mn or Ni, the gap in r²SCAN with a U was mostly too narrow, by up to 1.8 eV.", "r²SCAN+U can choose the wrong magnetic order, or give one to a crystal that really has none."], "values": {"sites": {"Os": {"isomer_shift_mm_per_s": -2.48, "quadrupole_coupling_mm_per_s": -2.57, "Vzz_1e21_V_per_m2": -3.61, "asymmetry": 0.05, "Vzz_axis": "along c", "contact_hyperfine_field_T": null}}}, "structure": {"cell": {"a": 5.269, "c": 5.724}, "sites": [["Ra", "1a", 0, 0, 0], ["Ni", "1d", "1/3", "2/3", 0.5], ["Os", "1f", "2/3", "1/3", 0.5], ["O", "6l", 0.4086, 0.0244, 0.6871]], "relaxed_in": "r²SCAN+U (U = 2.4 eV on Ni)", "starting_structure": "a guess, made by putting other elements into another crystal's structure, with its cell estimated from like compounds, by learned potentials and a fit to DFT's volumes"}, "ground_state": {"method": "r²SCAN+U", "program": "dft", "energy_above_hull_meV_per_atom": 23, "magnetic_order": "antiferromagnetic"}, "notes_on_the_results": {"notes": ["At Os the calculation gives a contact hyperfine field of size 2.0 T.", "By Löwdin's projections in the DFT code, Os's d orbitals hold 5.39 electrons, and dxy + dx²−y² − (dxz + dyz)/2 − dz² is +0.05, with z along the axis of Vzz. These counts move charge from anions to cations, so they compare only between sites with like neighbours, and to about 0.03 electron. A positive imbalance makes Vzz more positive, but uneven p orbitals, which aren't counted, often outweigh it."]}, "run_times": {"this_property": ["r²SCAN single point with electric field gradients (18 atoms, 128 k-points, spin-polarised): 2.8 min on 4 vCPUs (Intel Xeon).", "r²SCAN single point (18 atoms, 36 k-points, spin-polarised): 2.1 min on 4 vCPUs (Intel Xeon).", "r²SCAN single point, 2 runs (18 atoms, 128 k-points, spin-polarised): 1.8 to 2.5 min each on 16 vCPUs (Intel Xeon).", "Together these used 89 vCPU-minutes."]}}